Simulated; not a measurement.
{"formula": "LaTcO4Cl", "space_group": "C2/m", "property": "effective masses", "method": {"name": "r²SCAN without spin–orbit coupling or phonons, as the bare bands' conductivity masses, averaged over each edge's carriers at 300 K", "program": "The DFT code and BoltzTraP2 26.3.1"}, "notes": ["A carrier's mass is the harmonic mean over directions.", "The distance to the next band is the least at one k-point, among the states within 0.1 eV of the edge.", "The moments are held in their order, which a real crystal may have lost at 300 K. Another order, even of nearly the same energy, can halve or double a heavy mass.", "Values are capped at 50 mₑ. A heavier mass is only rough, and the interpolation's noise can make it far too light.", "The remaining notes are on the crystal's structure and ground state.", "r²SCAN can choose the wrong magnetic order, or give one to a crystal that really has none."], "caution": "Some of these results are doubtful; see the notes after them.", "structure": {"cell": {"a": 10.651, "b": 7.426, "c": 7.036, "beta": 103.69}, "sites": [["La", "4i", 0.2195, 0, 0.1104], ["Tc", "4i", 0.3678, 0, 0.7215], ["O", "4i", 0.2828, 0, 0.4807], ["O", "4i", 0.466, 0, 0.2234], ["O", "8j", 0.1901, 0.3234, 0.1431], ["Cl", "4i", 0.0173, 0, 0.7616]], "relaxed_in": "r²SCAN", "starting_structure": "a calculated one from the Alexandria database"}, "values": {"electron_mass_mₑ": 3.4, "electron_masses_by_direction_mₑ": {"along a": 2.1, "along b": 3.3, "normal to the ab plane": 9.2}, "electron_density_of_states_mass_mₑ": 2.8, "effective_density_of_conduction_states_at_300_K_per_cm3": 1.2e+20, "distance_to_the_next_conduction_band_of_its_spin_eV": 0.21, "hole_mass_mₑ": "over 50", "hole_masses_by_direction_mₑ": {"along a": "over 50", "along b": "over 50", "normal to the ab plane": "over 50"}, "hole_density_of_states_mass_mₑ": 28, "effective_density_of_valence_states_at_300_K_per_cm3": 3.7e+21, "distance_to_the_next_valence_band_of_its_spin_eV": 0.0}, "ground_state": {"method": "r²SCAN", "program": "dft", "energy_above_hull_meV_per_atom": 29, "magnetic_order": "antiferromagnetic", "kind_of_order_is_decided_in_this_method": false}, "notes_on_the_results": {"notes": ["Holes: 130 mₑ along a, 210 along b and 290 normal to the ab plane, with a harmonic mean of 190. Their density-of-states mass, with all bands and valleys, is 27.7 mₑ. At the edge's own wavevector, the next band of its spin lies 0.05 eV lower. Among the states within 0.1 eV of the edge, that vertical distance falls to zero.", "The gap of these bands, 0.46 eV, is well under HSE06's, 1.81, so their edges may be other states than the real ones, or have other shapes.", "The magnetic cell is twice as large as the crystal's primitive cell. That folds the bands, so the next band can be the same one, brought from another wavevector.", "The remaining notes are on the crystal's structure and ground state.", "The magnetic order is undecided, since the lowest states are too close to rank with confidence.", "The gap depends on the order: in r²SCAN and on the same k-points, another state, with a net moment of 1.0 μB per formula unit, has a gap that is 0.17 eV narrower.", "Without a U, the gap in r²SCAN of a compound with moments on an open d shell can be several times too narrow."], "on_the_method": {"known_error": "We have no test on magnets or on bands as narrow as its electrons' and holes', whose masses depend strongly on the functional, and whose real carriers often hop as small polarons."}}, "run_times": {"this_property": ["r²SCAN single point with band energies, 4 runs (28 atoms, 98 k-points, spin-polarised): from 43 s (bands at 30 k-points) to 3.2 min (bands at 320 k-points) on 16 vCPUs (Intel Xeon), summing to 9.3 min.", "BoltzTraP2, band interpolation and Boltzmann transport (28 atoms, 10 bands, 149 irreducible k-points): 4 s on 4 vCPUs (AMD EPYC).", "Together these used 2.5 vCPU-hours."]}}